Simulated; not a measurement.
{"formula": "Zr4NbC4", "space_group": "I4/m", "property": "relaxed structure and formation energy", "method": {"name": "r²SCAN", "program": "dft", "known_error": "On alloys and other crystals with few anions or none in our tests, it missed measured formation enthalpies by 0.05 eV per atom and volumes by 1.5% on average. Its competing phases and elements may have used one too. Put on one zero, their energies agreed within 0.13 meV per atom in nine of ten, but about one magnetic run in fifty ended in another state."}, "notes": ["A learned potential took the relaxation's first steps, and DFT finished it. No distortion of lower symmetry was looked for, except any that an order of spins or orbitals brings, so the crystal may be unstable against one.", "The hull is built from a list of measured and predicted phases of these elements, in the same method. Most of those were relaxed by a learned potential and then loosely by DFT, which in a few left the potential's cell as it was.", "In our tests the cohesive energies of 22 transition metals missed by 0.4 eV per atom on average, and a compound carries its elements' errors in proportion.", "The states at the Fermi level are averaged over about 0.1 eV.", "The formation energy is relative to ω-Zr (lower in r²SCAN than its usual form), bcc Nb and graphite.", "Our list of phases has no other structure of this formula, so none was compared."], "caution": "Some of these results are doubtful; see the notes after them.", "structure": {"cell": {"a": 7.329, "c": 4.724}, "sites": [["Zr", "8h", 0.1912, 0.3913, 0], ["Nb", "2a", 0, 0, 0], ["C", "8h", 0.0943, 0.708, 0]], "relaxed_in": "r²SCAN", "before_relaxation": {"source": "a calculated one from the Alexandria database", "space_group": "I4/m", "cell": {"a": 7.355, "c": 4.734}, "sites": [["Zr", "8h", 0.1917, 0.3919, 0], ["Nb", "2a", 0, 0, 0], ["C", "8h", 0.0944, 0.7075, 0]]}}, "values": {"formation_energy_eV_per_atom": -0.854, "energy_above_hull_meV_per_atom": 64, "cohesive_energy_eV_per_atom": 7.48, "band_gap_eV": 0.0, "states_at_fermi_level_per_eV_per_atom": 0.48, "unenhanced_sommerfeld_coefficient_mJ_per_K2_per_mol_of_atoms": 1.12, "density_g_per_cm3": 6.62, "volume_Å3_per_atom": 14.1, "magnetic_order": "ferromagnetic", "kind_of_order_is_decided_in_this_method": false, "net_moment_μB_per_formula_unit": 0.3, "dimensions_of_bonding": 3, "is_polar": false, "nearest_neighbours_Å": {"Zr–C": 2.22, "Nb–C": 2.25}, "neighbours": {"Zr": "5 C at 2.22 to 2.43 Å, 3 Nb (1 at 3.19 and 2 at 3.37 Å) and 9 Zr at 3.22 to 3.39 Å", "Nb": "4 C at 2.25 Å and 12 Zr (4 at 3.19 and 8 at 3.37 Å)", "C": "5 Zr at 2.22 to 2.43 Å and 1 Nb at 2.25 Å"}, "lowest_mixture_of_other_formulas": [{"formula": "Zr6C5", "space_group": "C2/m", "share_of_atoms": 0.774, "formation_energy_eV_per_atom": -0.975, "structure_is_from": "Alexandria"}, {"formula": "Zr3Nb6C8", "space_group": "P-31m", "share_of_atoms": 0.126, "formation_energy_eV_per_atom": -0.828, "structure_is_from": "our own calculations"}, {"formula": "Nb2C", "space_group": "Pnma", "share_of_atoms": 0.1, "formation_energy_eV_per_atom": -0.591, "structure_is_from": "the Materials Project"}], "energy_above_that_mixture_meV_per_atom": 64}, "notes_on_the_results": {"notes": ["Through its 5 C, Zr shares edges with 7 Zr and 1 Nb, and corners with 6 Zr (Zr–C–Zr 92 to 180°) and 3 Nb. Through its 4 C, Nb shares edges with 4 Zr, and corners with 12 Zr.", "The magnetic order is undecided, since the lowest states are too close to rank with confidence. DFT often gives a metal weak moments that the real one lacks, so this one's may not be real."]}, "run_times": {"relaxation_and_ground_state": ["The learned potential PET-MAD, first guess at the structure, which DFT may not use (9 atoms): 12 s on 4 vCPUs (Intel Xeon).", "r²SCAN single point, 9 runs: from 5 s (9 atoms, 256 k-points, light settings) to 74 s (18 atoms, 128 k-points, spin-polarised, light settings) on 4 vCPUs, summing to 4.7 min.", "r²SCAN relaxation (9 atoms, 320 k-points, spin-polarised, 6 steps): 23 s on 4 vCPUs (Intel Xeon 6975P-C).", "r²SCAN single point with band energies (9 atoms, 768 k-points, bands at 282 k-points, spin-polarised): 53 s on 4 vCPUs (Intel Xeon 6975P-C).", "Together these used 25 vCPU-minutes."]}}